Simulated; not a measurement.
{"formula": "AgNbO3", "space_group": "Pbcm", "property": "relaxed structure and ground state", "method": {"name": "HSEsol", "program": "dft", "in_general": "The crystal is relaxed with density functional theory in a plane-wave PAW code, using HSEsol, a hybrid of PBEsol with a quarter of exact exchange at short range, with spin. DFT starts from a learned potential's guess (PET-MAD or PET-OMat) where that lies near the starting structure, and from the starting structure too where the guess goes far. A few collinear magnetic orders are tried wherever a moment survives, and the relaxation keeps the starting symmetry unless such an order lowers it. All this is at 0 K, for perfectly ordered crystals, without zero-point energy, spin–orbit coupling, a Hubbard U or long-range dispersion forces. Here r²SCAN relaxes each crystal first and searches its magnetic orders. HSEsol then relaxes it again on a coarser k-mesh, and its energy is corrected to the usual mesh by the change that r²SCAN shows between the two. In HSE06, where we tested it, that leaves an error of about 2 meV per atom in an insulator, and up to 20 in a metal. Where both functionals give a crystal no moments and a gap of over 0.15 eV, and r²SCAN shows that the coarser mesh displaces its structure, that is corrected in the same way.", "caveats": ["HSEsol keeps HSE06's screening length, which HSE06's authors chose partly by its agreement with 13 solids' measured band gaps, and this crystal may have been among them."]}, "values": {"volume_Å3_per_atom": 11.85, "density_g_per_cm3": 6.97, "formation_energy_eV_per_atom": -1.988, "band_gap_eV": 3.08, "least_direct_gap_eV": 3.13, "magnetic_order": "none"}, "structure": {"cell": {"a": 5.507, "b": 5.576, "c": 15.439}, "sites": [["Ag", "4c", 0.2432, 0.25, 0], ["Ag", "4d", 0.2398, 0.2232, 0.25], ["Nb", "8e", 0.2556, 0.7209, 0.125], ["O", "4c", 0.8108, 0.25, 0], ["O", "4d", 0.3072, 0.7713, 0.25], ["O", "8e", 0.0385, 0.0315, 0.6401], ["O", "8e", 0.4627, 0.0395, 0.1097]], "relaxed_in": "HSEsol", "starting_structure": "a measured one from the Crystallography Open Database", "before_relaxation": {"space_group": "Pbcm", "cell": {"a": 5.546, "b": 5.603, "c": 15.636}, "sites": [["Ag", "4c", 0.2445, 0.25, 0], ["Ag", "4d", 0.2423, 0.2274, 0.25], ["Nb", "8e", 0.2548, 0.7234, 0.125], ["O", "4c", 0.8043, 0.25, 0], ["O", "4d", 0.3022, 0.7664, 0.25], ["O", "8e", 0.0334, 0.0273, 0.6387], ["O", "8e", 0.4662, 0.0364, 0.1113]]}}, "measured": ["Measured at 292 K: a = 5.546 Å, b = 5.603 Å and c = 15.636 Å (Fábry et al., Acta Crystallographica C, 2000; COD 1100916). The relaxed volume is 2.4% smaller. In the measured cell, the relaxed fractional coordinates put every atom within 0.05 Å of its measured place."], "notes_on_the_results": {"notes": ["Relaxed AgNbO₃: space group Pbcm, 40 atoms in the primitive cell, 11.85 Å³ per atom, 6.97 g/cm³", "Neighbours: Ag1 has 9 O (3 at 2.38 to 2.39 and 6 at 2.73 to 2.85 Å) [3 more O at 3.09 to 3.13 Å]. Ag2 has 8 O at 2.44 to 2.69 Å [2 more O at 3.02 to 3.08 Å]. Nb has 6 O at 1.86 to 2.14 Å [NbO₆ octahedron, uneven bonds, angles 83 to 98°]. O1 has 2 Nb at 1.97 Å (159° apart) and 3 Ag (1 at 2.38 and 2 at 2.80 Å). O2 has 2 Nb at 1.97 Å (157° apart) and 2 Ag at 2.51 and 2.55 Å. O3 has 2 Nb at 1.86 and 2.14 Å (164° apart) and 3 Ag (1 at 2.44, 1 at 2.69 and 1 at 2.73 Å). O4 has 2 Nb at 1.87 and 2.12 Å (152° apart) and 3 Ag (1 at 2.39, 1 at 2.69 and 1 at 2.85 Å). The shortest Ag–Nb distance is 3.26 Å, Ag–Ag 3.84 Å and Nb–Nb 3.86 Å.", "Formation energy: −1.988 eV per atom, from fcc Ag (space group Fm-3m), bcc Nb (space group Im-3m) and O₂ molecules.", "Magnetism: no moments.", "r²SCAN had relaxed the crystal to 12.24 Å³ per atom.", "Band gap (HSEsol): 3.08 eV, indirect, from a point near k = (0.45, 0.15, 0) to a point near k = (0.5, 0.48, 0). The least direct gap is 3.13 eV, at a point near k = (0.5, 0.48, 0). On this structure r²SCAN's gap is 2.06 eV, and its least direct gap is 2.10 eV. Here k is in the reciprocal axes of the conventional cell."]}, "run_times": {"this_calculation": ["The learned potential PET-MAD, first guess at the structure, which DFT may not use (40 atoms): 9 s on 4 vCPUs (AMD EPYC).", "r²SCAN single point, 2 runs (40 atoms): 17 s (12 k-points) and 35 s (18 k-points, spin-polarised) on 4 vCPUs (AMD EPYC).", "r²SCAN single point, 2 runs (40 atoms, 100 k-points): 11 to 14 s each on 16 vCPUs (AMD EPYC).", "r²SCAN relaxation (40 atoms, 18 k-points, 7 steps): 12 s on 16 vCPUs (AMD EPYC).", "HSEsol relaxation (40 atoms, 12 k-points, 7 steps): 18 min on 16 vCPUs (Intel Xeon).", "r²SCAN single point with band energies, 4 runs (40 atoms, 18 k-points): from 9 s (bands at 27 k-points) to 22 s (bands at 17 k-points) on 16 vCPUs, summing to 59 s.", "r²SCAN single point with band energies (40 atoms, 18 k-points, bands at 5 k-points): 26 s on 4 vCPUs (AMD EPYC).", "HSEsol single point with band energies (40 atoms, 18 k-points, bands at 4 k-points): 6.0 min on 16 vCPUs (Intel Xeon).", "Together these used 6.9 vCPU-hours."]}}